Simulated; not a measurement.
{"formula": "CaSn4Se6", "space_group": "P1", "property": "spontaneous polarisation and its reversal", "method": {"name": "r²SCAN+rVV10, with a search for a non-polar structure from which the Berry phase could be followed, at 0 K", "program": "The DFT code, with our own scripts for that search", "known_error": "In our tests on eight crystals a second program repeated the reference's energy within about 4 meV per atom, but those references all had sound paths to their crystals, and lay less than 200 meV per atom above them."}, "notes": ["The reference was relaxed with its symmetry held, and is given with its own axes, origin and order of sites.", "References were sought only in the crystal's primitive cell. An antipolar order that needs a larger cell wasn't tried, and could lie far lower, even below the crystal.", "The values leave out spin–orbit coupling."], "caution": "Some of these results are doubtful; see the notes after them.", "structure": {"cell": {"a": 6.044, "b": 6.057, "c": 9.244, "alpha": 96.78, "beta": 110.47, "gamma": 92.47}, "sites": [["Ca", "1a", 0, 0, 0], ["Sn", "1a", 0.1033, 0.4103, 0.3163], ["Sn", "1a", 0.3164, 0.9596, 0.6809], ["Sn", "1a", 0.628, 0.8742, 0.2767], ["Sn", "1a", 0.7491, 0.5064, 0.6634], ["Se", "1a", 0.1097, 0.86, 0.3183], ["Se", "1a", 0.3076, 0.4304, 0.6344], ["Se", "1a", 0.5123, 0.0614, 0.0078], ["Se", "1a", 0.6843, 0.3467, 0.3747], ["Se", "1a", 0.7865, 0.932, 0.6579], ["Se", "1a", 1.0043, 0.488, 0.9379]], "relaxed_in": "r²SCAN+rVV10", "starting_structure": "a calculated one from the Alexandria database"}, "values": {"spontaneous_polarisation_μC_per_cm2": null, "switching_barrier_upper_bound_meV_per_atom": null, "polar_well_depth_upper_bound_meV_per_atom": -3.8, "ideal_switching_field_upper_bound_MV_per_cm": null, "reference_energy_above_the_crystal_meV_per_atom": -3.8, "reference_structure": {"space_group": "Cmmm", "cell": {"a": 5.816, "b": 17.691, "c": 5.788}, "sites": [["Ca", "2a", 0, 0, 0], ["Sn", "4i", 0, 0.3475, 0], ["Sn", "4j", 0, 0.1571, 0.5], ["Se", "2b", 0.5, 0, 0], ["Se", "2d", 0, 0, 0.5], ["Se", "4i", 0, 0.1673, 0], ["Se", "4j", 0, 0.3242, 0.5]]}}, "ground_state": {"method": "r²SCAN+rVV10", "program": "dft", "energy_above_hull_meV_per_atom": 118, "magnetic_order": "none"}, "notes_on_the_results": {"notes": ["No polarisation or barrier is given. The reference is a non-polar structure halfway to the reversed crystal, but it has no gap, or one under 0.15 eV, in r²SCAN+rVV10 (whose gaps are usually too narrow). Each atom is taken straight to a nearby place of its kind in the reversed copy, so routes on which a group turns far, and most on which layers slide, aren't tried.", "The search went on to far references, which take a large shear, or a shift of over 1.2 Å for some atom or 0.56 Å as a root mean square, but any that DFT was given couldn't be relaxed, or changed too far as it relaxed.", "The reference lies below the crystal, so the crystal is at best metastable.", "The remaining notes are on the crystal's structure and ground state.", "At its size, the gap in r²SCAN+rVV10 is typically 20 to 40% too narrow, by our tests, and can be under half the real one."]}, "run_times": {"this_property": ["r²SCAN+rVV10 relaxation, 6 runs (11 atoms): from 29 s (72 k-points, 8 steps) to 2.1 min (72 k-points, 20 steps) on 16 vCPUs, summing to 6.5 min."]}}